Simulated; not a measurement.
{"material": "amorphous Hf₀.₈Al₀.₂O₁.₉ on monolayer MoTe₂", "family": "amorphous insulators on monolayer channels", "design": {"channel": "MoTe2", "host": "Hf", "guest": "Al", "share": 0.2, "nitrogen": 0}, "what": "one periodic stack of amorphous Hf₀.₈Al₀.₂O₁.₉ and monolayer MoTe₂, with two interfaces", "formula": "Al10Hf40Mo12H8O99Te24", "method": "A stack is periodic, with one perfect trigonal prismatic sheet of 12 formula units between the two faces of a film of the insulator. The film was melted and quenched alone by the learned potential PET-MAD, with every mass set to 25 u, and four hydrogens on each face, which extra anions balance (two H₂O in an oxide). Restraints kept it within 21 Å, the anions apart, and each hydrogen on an anion near its face. That potential, with D3's dispersion, laid the sheet on the film and set the stack's height. Then r²SCAN+rVV10 relaxed its atoms for up to about eight steps at Γ, and r²SCAN at one other k-point lined up the sheet and the film's middle by the potentials at their atoms. The insulator's edges are medians over 6 cells of the glass alone, which PET-MAD quenched and r²SCAN relaxed. They are from PBE0 with 1/ε∞ of exact exchange, in one snapshot of PET-MAD's zero-point and 300 K vibrations. The sheet is cut from the 2H crystal, as r²SCAN+rVV10 relaxes that. Its edges are the free sheet's in HSE06, each moved as spin–orbit coupling moves r²SCAN's. The code is our DFT code, but for the crystal, the spin–orbit shifts and the glass's ε∞, which are VASP's.", "check_against_measurements": {"summary": "This method failed its check, against 20 barriers for holes by photoemission on MoS₂ and WS₂ of one or more layers. A change of insulator was 1.31 eV off (root mean square), where 0.5 was allowed and predicting no change gives 1.28. The values were 1.0 eV off, and the worst, one each of TiO₂ and ZnO, 2.5 eV. Three changes of channel on silica were 0.95 eV off, against 0.57. Six conduction edges by internal photoemission were from 0.4 eV too low to 1.4 eV too high. These figures are from before hydrogen was tethered to the anions in the melt. The channel's gap, which the barrier for electrons subtracts, is unchecked, as are the density, the permittivity and the bonds.", "properties": {}}, "caveats": ["The barriers rest on the dipoles of the film's faces, which the potential and the assumed amount of hydrogen set, and the standard errors leave that out. The potential feels no long-range field, and nothing keeps a film unpolarised. So a stack's barriers are for the film's middle, between faces whose own can differ by 2 eV. An insulator that is grown on a sheet may meet it quite differently, and its screening of the sheet's gap isn't included.", "A stack has a gap if r²SCAN gives it over 0.3 eV at its one k-point. The others are averaged in, and the mean is unsound if they are the majority.", "By our own rule, a cell is partly crystallised if its cations' strongest Bragg peak is over half a perfect crystal's. Glassy ones have 0.15 to 0.4 of it, and some lie between.", "The hybrid's gaps of these glasses can miss those of real films by about 2 eV either way. Silica's is 9.9 eV against a measured 8.9 (Afanas'ev and Stesmans, 2000).", "The quick quench leaves defects in some films, such as molecules of water, or silicon with under four anions."], "this_stack": {"electron_barrier_ev": 1.507, "hole_barrier_ev": 3.51, "r2scan_gap_at_one_k_point_ev": 1.528}, "mean_of_all_stacks": {"electron_barrier_ev": 1.802, "hole_barrier_ev": 3.215, "percent_with_a_gap": 100.0}, "partly_crystallised": false, "strongest_bragg_peak_of_the_cations": 0.205, "closest_pair_across_without_hydrogen": {"atoms": "Te–O", "angstrom": 3.33}, "hydrogens_on_no_anion": 0, "oxygens_with_two_or_more_hydrogens": 2, "quench_ps": 13.8, "structure_from_learned_potential": {"lattice_angstrom": [[12.271, 0.0, 0.0], [-6.135, 10.627, 0.0], [0.0, 0.0, 27.179]], "sites_fractional": [["Mo", 0.1582, 0.6595, 0.0694], ["Te", 0.8238, 0.3254, 0.0031], ["Te", 0.825, 0.3267, 0.1355], ["Mo", 0.3257, 0.9937, 0.0693], ["Te", 0.9915, 0.6593, 0.0034], ["Te", 0.9915, 0.6596, 0.1353], ["Mo", 0.1574, 0.1597, 0.0685], ["Te", 0.8251, 0.8268, 0.0037], ["Te", 0.825, 0.8257, 0.1359], ["Mo", 0.3244, 0.4936, 0.0686], ["Te", 0.9898, 0.1591, 0.0031], ["Te", 0.993, 0.1609, 0.1355], ["Mo", 0.4903, 0.8249, 0.0705], ["Te", 0.1572, 0.4928, 0.0027], ["Te", 0.1585, 0.4931, 0.1352], ["Mo", 0.4914, 0.3262, 0.069], ["Te", 0.1584, 0.9923, 0.003], ["Te", 0.1586, 0.9942, 0.1349], ["Mo", 0.6582, 0.6601, 0.0695], ["Te", 0.3248, 0.3263, 0.0026], ["Te", 0.3233, 0.3266, 0.1338], ["Mo", 0.8259, 0.9932, 0.0703], ["Te", 0.4921, 0.6607, 0.0033], ["Te", 0.4905, 0.6577, 0.1358], ["Mo", 0.6579, 0.1602, 0.0698], ["Te", 0.3254, 0.826, 0.0037], ["Te", 0.3238, 0.8264, 0.1358], ["Mo", 0.8248, 0.4928, 0.0694], ["Te", 0.4923, 0.1594, 0.003], ["Te", 0.4912, 0.1605, 0.1355], ["Mo", 0.9916, 0.8264, 0.0694], ["Te", 0.6586, 0.4934, 0.0033], ["Te", 0.6578, 0.4928, 0.1352], ["Mo", 0.9913, 0.3267, 0.0692], ["Te", 0.6574, 0.9908, 0.0054], ["Te", 0.658, 0.9933, 0.136], ["O", 0.114, 0.6151, 0.602], ["O", 0.7041, 0.9825, 0.7998], ["O", 0.2769, 0.0242, 0.4393], ["Hf", 0.3828, 0.2595, 0.2941], ["O", 0.1447, 0.5533, 0.4584], ["O", 0.7015, 0.8596, 0.4963], ["O", 0.086, 0.9833, 0.3795], ["O", 0.6024, 0.0549, 0.5798], ["O", 0.5063, 0.6342, 0.4717], ["O", 0.2251, 0.7874, 0.7905], ["Al", 0.9984, 0.8729, 0.5242], ["Hf", 0.3814, 0.604, 0.586], ["O", 0.0238, 0.8547, 0.4587], ["O", 0.4193, 0.3461, 0.4769], ["Al", 0.819, 0.5417, 0.697], ["O", 0.9007, 0.5937, 0.6372], ["O", 0.1539, 0.2266, 0.4962], ["O", 0.0783, 0.5252, 0.3592], ["Hf", 0.5484, 0.1966, 0.7182], ["O", 0.6801, 0.5245, 0.5154], ["O", 0.4595, 0.8423, 0.4597], ["Hf", 0.69, 0.9443, 0.7299], ["O", 0.008, 0.4399, 0.6717], ["O", 0.6683, 0.4245, 0.6025], ["O", 0.4543, 0.3171, 0.2284], ["O", 0.7937, 0.7739, 0.419], ["Hf", 0.8193, 0.5978, 0.5685], ["O", 0.1602, 0.318, 0.702], ["Hf", 0.0868, 0.7702, 0.6312], ["O", 0.4045, 0.002, 0.7242], ["Hf", 0.142, 0.4121, 0.7648], ["O", 0.3566, 0.7069, 0.6506], ["O", 0.695, 0.5778, 0.6943], ["Hf", 0.1156, 0.6288, 0.5244], ["O", 0.6068, 0.5119, 0.4245], ["O", 0.6015, 0.9792, 0.6699], ["Al", 0.3797, 0.8987, 0.7763], ["Hf", 0.9656, 0.7946, 0.3915], ["O", 0.4577, 0.2607, 0.7549], ["O", 0.1913, 0.7677, 0.4675], ["Hf", 0.1222, 0.1715, 0.3527], ["O", 0.9625, 0.6279, 0.4034], ["O", 0.1686, 0.0116, 0.5254], ["O", 0.2234, 0.5777, 0.7256], ["O", 0.7233, 0.6825, 0.6113], ["O", 0.4804, 0.0011, 0.8205], ["O", 0.8125, 0.3086, 0.8368], ["Al", 0.4401, 0.7029, 0.3349], ["Hf", 0.4255, 0.3789, 0.3994], ["Al", 0.5823, 0.2473, 0.3598], ["O", 0.9721, 0.2482, 0.7637], ["O", 0.2877, 0.4706, 0.5179], ["O", 0.7183, 0.9351, 0.3925], ["Al", 0.1806, 0.5843, 0.6586], ["Hf", 0.8602, 0.304, 0.7164], ["O", 0.9375, 0.3334, 0.4323], ["O", 0.8583, 0.9336, 0.7328], ["O", 0.3256, 0.5796, 0.3007], ["O", 0.3044, 0.3489, 0.3347], ["O", 0.1726, 0.9709, 0.6251], ["O", 0.1704, 0.1626, 0.7604], ["Hf", 0.0052, 0.1184, 0.7309], ["O", 0.3536, 0.9044, 0.3946], ["Hf", 0.5572, 0.4895, 0.6376], ["O", 0.0584, 0.4307, 0.5357], ["Hf", 0.6176, 0.2389, 0.5878], ["Al", 0.1326, 0.304, 0.6375], ["O", 0.7998, 0.2784, 0.5579], ["O", 0.0324, 0.76, 0.558], ["O", 0.918, 0.5218, 0.5413], ["O", 0.698, 0.1301, 0.8969], ["Al", 0.0379, 0.9769, 0.637], ["O", 0.6101, 0.1251, 0.3817], ["O", 0.2562, 0.4363, 0.4198], ["O", 0.9972, 0.1111, 0.4127], ["O", 0.449, 0.8221, 0.7388], ["O", 0.3256, 0.6655, 0.3887], ["O", 0.07, 0.2907, 0.3301], ["O", 0.8339, 0.1214, 0.6967], ["Hf", 0.6752, 0.6601, 0.4715], ["O", 0.044, 0.108, 0.6609], ["Hf", 0.2055, 0.4621, 0.3479], ["O", 0.4288, 0.135, 0.3266], ["O", 0.9776, 0.2483, 0.6071], ["Hf", 0.1312, 0.0627, 0.4536], ["Hf", 0.6598, 0.1018, 0.8252], ["O", 0.7549, 0.8985, 0.6438], ["Hf", 0.5496, 0.9513, 0.3908], ["O", 0.4833, 0.6022, 0.6534], ["Hf", 0.746, 0.8396, 0.5707], ["O", 0.776, 0.2626, 0.6438], ["Hf", 0.4147, 0.8975, 0.6672], ["Hf", 0.17, 0.6951, 0.3961], ["Hf", 0.9503, 0.4086, 0.5971], ["O", 0.7691, 0.3891, 0.4482], ["O", 0.5506, 0.7864, 0.5698], ["O", 0.2089, 0.1075, 0.3053], ["O", 0.6824, 0.172, 0.7533], ["O", 0.1903, 0.4264, 0.8336], ["Al", 0.7165, 0.7989, 0.3672], ["O", 0.6882, 0.0621, 0.4729], ["Hf", 0.4269, 0.6479, 0.7148], ["O", 0.4136, 0.3443, 0.668], ["O", 0.621, 0.7554, 0.726], ["Hf", 0.7589, 0.0901, 0.6253], ["O", 0.5095, 0.1531, 0.6475], ["O", 0.6732, 0.5874, 0.2818], ["Hf", 0.7763, 0.7714, 0.6845], ["O", 0.7445, 0.3616, 0.3464], ["O", 0.6112, 0.2336, 0.5118], ["Hf", 0.0993, 0.3637, 0.473], ["O", 0.7434, 0.3813, 0.7145], ["O", 0.4163, 0.2145, 0.5661], ["O", 0.2198, 0.475, 0.6244], ["O", 0.8274, 0.7511, 0.5268], ["Hf", 0.8888, 0.4398, 0.3887], ["O", 0.3087, 0.6816, 0.5342], ["O", 0.1812, 0.2407, 0.5885], ["O", 0.5232, 0.3708, 0.3376], ["O", 0.9607, 0.9498, 0.5801], ["O", 0.3049, 0.8833, 0.6108], ["Hf", 0.5995, 0.3652, 0.4724], ["Hf", 0.7868, 0.2523, 0.4856], ["Hf", 0.3285, 0.3295, 0.5384], ["Hf", 0.5556, 0.9251, 0.5234], ["O", 0.5063, 0.2637, 0.4136], ["Hf", 0.3312, 0.307, 0.7331], ["O", 0.8065, 0.0302, 0.5647], ["Hf", 0.268, 0.0062, 0.3649], ["Al", 0.329, 0.9178, 0.4608], ["O", 0.8435, 0.8028, 0.3308], ["O", 0.401, 0.9721, 0.519], ["O", 0.9347, 0.6419, 0.7385], ["O", 0.2545, 0.2029, 0.4045], ["Hf", 0.3076, 0.0288, 0.5691], ["O", 0.9608, 0.8271, 0.6653], ["Hf", 0.0935, 0.6501, 0.753], ["O", 0.0027, 0.4621, 0.7714], ["O", 0.1658, 0.7244, 0.6861], ["O", 0.3632, 0.4801, 0.7532], ["O", 0.5048, 0.8635, 0.3289], ["O", 0.136, 0.816, 0.3558], ["O", 0.4576, 0.4862, 0.5754], ["Hf", 0.0066, 0.1335, 0.5522], ["O", 0.9296, 0.1944, 0.4975], ["Hf", 0.3481, 0.6278, 0.4643], ["Hf", 0.8309, 0.0169, 0.4541], ["O", 0.5675, 0.6829, 0.3506], ["O", 0.9597, 0.9966, 0.4955], ["H", 0.8075, 0.7374, 0.3052], ["H", 0.6154, 0.6078, 0.2988], ["H", 0.5293, 0.3989, 0.2265], ["H", 0.6612, 0.5151, 0.3009], ["H", 0.6507, 0.0672, 0.9213], ["H", 0.271, 0.4522, 0.8477], ["H", 0.8862, 0.3697, 0.8175], ["H", 0.8383, 0.3114, 0.8707]]}, "structure_after_r2scan": {"lattice_angstrom": [[12.271, 0.0, 0.0], [-6.135, 10.627, 0.0], [0.0, 0.0, 27.179]], "sites_fractional": [["Mo", 0.0954, 0.6485, 0.0645], ["Te", 0.7626, 0.3037, 0.996], ["Te", 0.7623, 0.3021, 0.133], ["Mo", 0.2762, 0.9684, 0.0641], ["Te", 0.9289, 0.6353, 0.996], ["Te", 0.9292, 0.6355, 0.1332], ["Mo", 0.0953, 0.1484, 0.0641], ["Te", 0.7625, 0.8025, 0.996], ["Te", 0.7625, 0.8021, 0.1333], ["Mo", 0.276, 0.4684, 0.0642], ["Te", 0.9284, 0.1351, 0.9957], ["Te", 0.9296, 0.1358, 0.133], ["Mo", 0.4143, 0.7871, 0.0648], ["Te", 0.0956, 0.4684, 0.0031], ["Te", 0.0959, 0.4684, 0.1256], ["Mo", 0.415, 0.2877, 0.0642], ["Te", 0.0956, 0.9682, 0.0031], ["Te", 0.0962, 0.969, 0.1255], ["Mo", 0.5956, 0.6498, 0.0645], ["Te", 0.2621, 0.3016, 0.9956], ["Te", 0.2612, 0.3011, 0.1327], ["Mo", 0.7762, 0.9686, 0.0648], ["Te", 0.4289, 0.6354, 0.9958], ["Te", 0.4283, 0.6344, 0.1334], ["Mo", 0.5957, 0.1493, 0.0643], ["Te", 0.2621, 0.8012, 0.9958], ["Te", 0.2618, 0.8019, 0.1331], ["Mo", 0.7759, 0.4693, 0.0646], ["Te", 0.4293, 0.1351, 0.9954], ["Te", 0.4289, 0.1346, 0.1327], ["Mo", 0.9155, 0.7885, 0.0645], ["Te", 0.5955, 0.4692, 0.0033], ["Te", 0.5956, 0.4693, 0.1243], ["Mo", 0.9153, 0.2886, 0.0643], ["Te", 0.5945, 0.9671, 0.005], ["Te", 0.5953, 0.9686, 0.1259], ["O", 0.1285, 0.621, 0.603], ["O", 0.719, 0.9853, 0.8], ["O", 0.2897, 0.0291, 0.4413], ["Hf", 0.3945, 0.2651, 0.2941], ["O", 0.1593, 0.5588, 0.4596], ["O", 0.715, 0.8698, 0.4986], ["O", 0.0981, 0.9897, 0.3816], ["O", 0.618, 0.0619, 0.5809], ["O", 0.5202, 0.6424, 0.477], ["O", 0.239, 0.7923, 0.7911], ["Al", 0.0117, 0.8787, 0.5256], ["Hf", 0.3974, 0.6115, 0.5868], ["O", 0.0382, 0.86, 0.4606], ["O", 0.4333, 0.3507, 0.4776], ["Al", 0.833, 0.5458, 0.6976], ["O", 0.9139, 0.5945, 0.6376], ["O", 0.1688, 0.2321, 0.4976], ["O", 0.0935, 0.5318, 0.3604], ["Hf", 0.5642, 0.202, 0.7196], ["O", 0.6946, 0.5301, 0.5159], ["O", 0.4742, 0.8505, 0.4608], ["Hf", 0.7039, 0.9488, 0.7304], ["O", 0.0245, 0.4468, 0.673], ["O", 0.6825, 0.4304, 0.6033], ["O", 0.4452, 0.3151, 0.227], ["O", 0.8088, 0.7843, 0.422], ["Hf", 0.8328, 0.6035, 0.5691], ["O", 0.1735, 0.3229, 0.7026], ["Hf", 0.1005, 0.7745, 0.6323], ["O", 0.42, 0.0077, 0.7257], ["Hf", 0.1569, 0.4159, 0.7661], ["O", 0.3713, 0.7116, 0.6517], ["O", 0.7093, 0.582, 0.6947], ["Hf", 0.1301, 0.634, 0.5253], ["O", 0.6189, 0.5198, 0.4255], ["O", 0.6146, 0.9845, 0.6711], ["Al", 0.3943, 0.9039, 0.7779], ["Hf", 0.9802, 0.8017, 0.3932], ["O", 0.4732, 0.2667, 0.7558], ["O", 0.2079, 0.7737, 0.4684], ["Hf", 0.1358, 0.178, 0.3539], ["O", 0.9772, 0.6344, 0.4048], ["O", 0.1817, 0.0178, 0.5277], ["O", 0.237, 0.5817, 0.7266], ["O", 0.7358, 0.6876, 0.612], ["O", 0.4966, 0.0049, 0.822], ["O", 0.8282, 0.3108, 0.8396], ["Al", 0.4554, 0.7112, 0.3363], ["Hf", 0.439, 0.383, 0.3998], ["Al", 0.5969, 0.2554, 0.3592], ["O", 0.9877, 0.2518, 0.7649], ["O", 0.2999, 0.4748, 0.5185], ["O", 0.7342, 0.9445, 0.3941], ["Al", 0.195, 0.5894, 0.6597], ["Hf", 0.8753, 0.3093, 0.7184], ["O", 0.952, 0.3396, 0.4337], ["O", 0.8724, 0.9368, 0.7333], ["O", 0.3418, 0.5873, 0.3021], ["O", 0.3176, 0.3547, 0.3362], ["O", 0.1867, 0.9751, 0.6269], ["O", 0.1848, 0.167, 0.7605], ["Hf", 0.0188, 0.1216, 0.7316], ["O", 0.3705, 0.9148, 0.3954], ["Hf", 0.5704, 0.494, 0.6383], ["O", 0.0722, 0.4366, 0.5368], ["Hf", 0.6322, 0.2455, 0.5888], ["Al", 0.1478, 0.3117, 0.6383], ["O", 0.8146, 0.2859, 0.5598], ["O", 0.0455, 0.766, 0.5594], ["O", 0.9321, 0.5283, 0.5416], ["O", 0.7223, 0.1195, 0.8971], ["Al", 0.0514, 0.98, 0.6383], ["O", 0.6261, 0.1338, 0.3811], ["O", 0.2723, 0.4437, 0.4206], ["O", 0.014, 0.121, 0.4149], ["O", 0.4613, 0.8256, 0.74], ["O", 0.3402, 0.6736, 0.3898], ["O", 0.0843, 0.2976, 0.3315], ["O", 0.849, 0.1259, 0.6979], ["Hf", 0.6877, 0.6653, 0.4728], ["O", 0.0564, 0.1112, 0.6614], ["Hf", 0.221, 0.469, 0.3487], ["O", 0.4427, 0.1417, 0.3272], ["O", 0.9931, 0.2556, 0.6086], ["Hf", 0.1457, 0.0687, 0.4552], ["Hf", 0.6761, 0.1038, 0.8268], ["O", 0.7674, 0.9034, 0.6452], ["Hf", 0.565, 0.9604, 0.3913], ["O", 0.4981, 0.6072, 0.6546], ["Hf", 0.7601, 0.8463, 0.572], ["O", 0.7915, 0.2682, 0.6459], ["Hf", 0.4274, 0.9015, 0.6686], ["Hf", 0.1836, 0.7021, 0.397], ["Hf", 0.9648, 0.4162, 0.5985], ["O", 0.784, 0.3963, 0.4489], ["O", 0.5647, 0.7938, 0.5717], ["O", 0.2217, 0.1121, 0.3077], ["O", 0.6983, 0.1764, 0.7546], ["O", 0.2014, 0.4362, 0.8349], ["Al", 0.732, 0.8076, 0.3696], ["O", 0.7041, 0.0718, 0.4742], ["Hf", 0.4406, 0.652, 0.7158], ["O", 0.4276, 0.3484, 0.6685], ["O", 0.6341, 0.7595, 0.7267], ["Hf", 0.7733, 0.0964, 0.627], ["O", 0.5253, 0.1605, 0.6489], ["O", 0.6966, 0.6016, 0.2849], ["Hf", 0.7888, 0.7753, 0.6854], ["O", 0.7602, 0.3711, 0.3471], ["O", 0.6275, 0.2418, 0.5128], ["Hf", 0.1143, 0.3693, 0.4746], ["O", 0.758, 0.3862, 0.716], ["O", 0.4311, 0.2204, 0.567], ["O", 0.2352, 0.4819, 0.6254], ["O", 0.8406, 0.7575, 0.5278], ["Hf", 0.9041, 0.4464, 0.3895], ["O", 0.3224, 0.6867, 0.5352], ["O", 0.197, 0.2479, 0.5899], ["O", 0.5367, 0.3762, 0.3373], ["O", 0.9748, 0.9543, 0.5815], ["O", 0.32, 0.889, 0.6119], ["Hf", 0.6142, 0.3708, 0.4728], ["Hf", 0.8039, 0.2617, 0.4874], ["Hf", 0.3432, 0.3359, 0.539], ["Hf", 0.5717, 0.9326, 0.5243], ["O", 0.5227, 0.2709, 0.4139], ["Hf", 0.3459, 0.3111, 0.7339], ["O", 0.8233, 0.0377, 0.5668], ["Hf", 0.2825, 0.0161, 0.3664], ["Al", 0.3451, 0.9244, 0.4617], ["O", 0.8583, 0.8099, 0.3337], ["O", 0.4156, 0.9797, 0.5201], ["O", 0.9506, 0.6468, 0.7382], ["O", 0.2701, 0.2065, 0.4051], ["Hf", 0.3214, 0.0346, 0.5703], ["O", 0.9728, 0.8291, 0.6654], ["Hf", 0.1086, 0.6544, 0.7536], ["O", 0.0156, 0.4648, 0.7717], ["O", 0.1826, 0.7307, 0.6869], ["O", 0.3762, 0.4832, 0.7537], ["O", 0.5202, 0.8718, 0.3299], ["O", 0.1508, 0.8248, 0.358], ["O", 0.4719, 0.4922, 0.5761], ["Hf", 0.0217, 0.1391, 0.5543], ["O", 0.945, 0.2014, 0.4995], ["Hf", 0.3623, 0.6344, 0.4652], ["Hf", 0.8467, 0.0251, 0.4556], ["O", 0.5816, 0.6918, 0.3548], ["O", 0.9733, 0.0024, 0.4971], ["H", 0.8214, 0.743, 0.3083], ["H", 0.6326, 0.6139, 0.301], ["H", 0.5122, 0.3883, 0.2111], ["H", 0.6825, 0.5242, 0.3004], ["H", 0.6788, 0.0564, 0.922], ["H", 0.269, 0.4506, 0.8565], ["H", 0.9009, 0.3734, 0.8202], ["H", 0.8563, 0.3105, 0.8729]]}, "definitions": "The barrier for holes is the channel's valence edge less the insulator's, and that for electrons is the insulator's conduction edge less the channel's. By our own rule, the glass's valence edge passes over one filled level for every 20 anions, which in oxides usually puts it 0.2 to 0.7 eV under the highest, and with nitrogen can put it further. Its conduction edge passes over up to as many empty levels that are spread over fewer than ten atoms.", "run_times": ["r²SCAN and HSE06 on the channel in our DFT code, 2 runs (3 to 12 atoms): 17 to 235 s each on 16 vCPUs (AMD EPYC, Intel Xeon).", "melt, quench and vibrations of the glass with PET-MAD, 6 runs (116 atoms): 1,861 to 2,797 s each on 4 vCPUs (AMD EPYC).", "r²SCAN relaxation of the glass in our DFT code, 6 runs (116 atoms): 190 to 754 s each on 16 vCPUs (AMD EPYC, Intel Xeon).", "levels of the glass in our DFT code, once with HSE06 and twice with dielectric-dependent PBE0, 6 runs (116 atoms): 586 to 992 s each on 16 vCPUs (AMD EPYC, Intel Xeon).", "melt and quench of the film with PET-MAD, 16 runs (157 atoms): 2,080 to 4,168 s each on 4 vCPUs (AMD EPYC).", "relaxation of the sheet on the film with PET-MAD and D3, 16 runs (193 atoms): 593 to 836 s each on 4 vCPUs (AMD EPYC).", "r²SCAN+rVV10 relaxation of the stack in our DFT code, 16 runs (193 atoms): 154 to 281 s each on 16 vCPUs (AMD EPYC, Intel Xeon)."]}